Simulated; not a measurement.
{"formula": "C14H16B2F4N4", "space_group": "P2_1/c", "property": "refractive index and optical absorption", "method": {"name": "r²SCAN+rVV10 by independent particles, moved to HSE06's gap, without excitons, local fields, phonons or spin–orbit coupling", "program": "dft", "known_error": "In our tests on three crystals of molecules or rare-gas atoms the refractive index was 6 to 9% too high, partly because their relaxed cells are denser than the measured ones."}, "notes": ["Local fields, which are strong in a molecule or a molecular ion, would lower the index most along its bonds, and can halve the birefringence.", "The onsets rest on HSE06's gap, which is too narrow in such crystals, and leave out excitons, which lower a real edge and so take back much of that error, or reverse it. In our two tests, that gap lay 0.3 and 0.4 eV above the measured edge of absorption."], "caution": "The crystal's structure or ground state is in some doubt; see the notes after the results.", "values": {"refractive_index_at_long_wavelengths": 1.89, "electronic_permittivity": 3.55, "refractive_index_at_589_nm": 2.2, "refractive_index_at_589_nm_by_polarisation": {"at 46° from c": 1.7, "along b": 1.71, "at 28° from a": 2.94}, "birefringence_at_long_wavelengths": 0.608, "birefringence_at_589_nm": 1.243, "abbe_number": null, "onset_of_direct_absorption_at_1_per_μm_eV": 2.54, "onset_above_band_gap_eV": 0.08, "onset_of_direct_absorption_at_10_per_μm_eV": 2.58, "direct_absorption_at_589_nm_per_μm": 0, "efficiency_of_an_ideal_solar_cell_0.5_μm_thick_by_direct_absorption_percent": 10.2}, "structure": {"cell": {"a": 9.134, "b": 11.211, "c": 7.308, "beta": 107.91}, "sites": [["C", "4e", 0.0098, 0.0788, 0.2947], ["C", "4e", 0.1417, 0.0376, 0.2614], ["C", "4e", 0.1525, 0.1596, 0.9638], ["C", "4e", 0.2073, 0.067, 0.1149], ["C", "4e", 0.3361, 0.5052, 0.6469], ["C", "4e", 0.3494, 0.576, 0.8096], ["C", "4e", 0.4681, 0.6662, 0.8992], ["H", "4e", 0.0273, 0.1645, 0.91], ["H", "4e", 0.0617, 0.6449, 0.2999], ["H", "4e", 0.1937, 0.248, 0.0204], ["H", "4e", 0.1969, 0.1421, 0.8437], ["H", "4e", 0.4135, 0.5081, 0.5619], ["H", "4e", 0.4184, 0.7558, 0.8812], ["H", "4e", 0.4411, 0.163, 0.6687], ["H", "4e", 0.4814, 0.1497, 0.4466], ["B", "4e", 0.1994, 0.5991, 0.0545], ["N", "4e", 0.0415, 0.5428, 0.0629], ["N", "4e", 0.2317, 0.5499, 0.8778], ["F", "4e", 0.1832, 0.7226, 0.047], ["F", "4e", 0.3131, 0.5667, 0.2226]], "relaxed_in": "r²SCAN+rVV10", "starting_structure": "a measured one from the Crystallography Open Database"}, "ground_state": {"method": "r²SCAN+rVV10", "program": "dft", "energy_above_hull_meV_per_atom": 170, "magnetic_order": "none"}, "notes_on_the_results": {"notes": ["Every transition is moved up by 0.59 eV, which makes the least direct gap 2.52 eV, as in HSE06. The band gap in HSE06 is 2.46 eV, and without phonons nothing is absorbed between the two.", "The transition across r²SCAN+rVV10's least direct gap, at Γ, is weak: its Kane energy 2|p|²/m is 0.03 eV, as a mean over polarisations. The first transition at that point whose mean Kane energy is 1 eV or more lies 0.05 eV higher. But absorption is strong just above that gap, so the transition across the least direct gap doesn't describe the edge.", "Some polarisation reaches 1 per μm at 2.52 eV, and at 3.46 eV all of them do, a spread of 0.94 eV. The first polarisation lies along b and the last at 52° from a, 90° apart.", "Up to 10 eV, the mean ε₂, smoothed by 0.1 eV, has 7 peaks, of which the lowest in energy and the most prominent are 9.1 at 2.8 eV, 1.2 at 3.9 eV, 2.2 at 4.9 eV and 1.9 at 7.2 eV.", "The mean index rises by 1.1903 from 656 to 486 nm, for an Abbe number of 1.0, which doesn't count, since the crystal absorbs at or near those wavelengths.", "Sunlight (AM1.5G) offers 6.8 mA/cm² above the band gap of 2.46 eV, of which a film 500 nm thick on a mirror, with no reflection at its front, absorbs 5.1 by direct transitions. With only the radiative loss of a perfect absorber with that gap, a film's efficiency would be 10.2%.", "The remaining notes are on the crystal's structure and ground state.", "In our tests on crystals of molecules, so narrow a gap in r²SCAN+rVV10 was typically 25 to 40% narrower than HSE06's, which may itself be too narrow."]}, "run_times": {"this_property": ["HSE06 single point with band energies (80 atoms, 12 k-points, bands at 7 k-points): 71 s on 32 vCPUs (Intel Xeon).", "r²SCAN+rVV10 single point with independent-particle optics (80 atoms, 24 k-points, 307 bands, k·p interpolation between the k-points): 60 s on 16 vCPUs (Intel Xeon).", "r²SCAN+rVV10 single point with independent-particle optics (80 atoms, 24 k-points, 1 k-point for the optics, 101 empty bands): 56 s on 16 vCPUs (Intel Xeon).", "Together these used 69 vCPU-minutes."]}}